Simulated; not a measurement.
{"formula": "CdBeTe2", "space_group": "Cm", "property": "large polarons", "method": {"name": "r²SCAN+rVV10, by Fröhlich's model and Feynman's solution of it, from the band masses, the Born charges and the vibrations at Γ, with the response to a field in r²SCAN", "program": "dft", "known_error": "In our tests on six simple semiconductors and halides, the electrons' coupling lay within 20% of the value that follows from measurements in five (listed by Devreese, arXiv:cond-mat/0004497) and was half of it in CuCl (whose measured phonon we took from memory), and holes, edges of d or f bands and compounds of Pb, Bi or Po weren't tested."}, "notes": ["Spin–orbit coupling is left out. Where an edge is made of the levels of Te, other than s levels, it can change that carrier's mass severalfold, and the other values change with the mass.", "Masses are in electron masses, at the polar phonons' energy from each band edge, and α is the Fröhlich coupling. The model leaves out short-range forces, which can trap a carrier whatever its α.", "Here k is in the reciprocal vectors of the cell that is given.", "The remaining notes are on the crystal's structure and ground state.", "The gap in r²SCAN+rVV10 is typically 20 to 30% too narrow, by our tests.", "With spin–orbit coupling a gap in r²SCAN+rVV10 is usually too narrow, so it needn't be nearer the real one than the gap without."], "structure": {"cell": {"a": 14.109, "b": 4.234, "c": 7.558, "beta": 98.94}, "sites": [["Cd", "2a", 0, 0, 0], ["Cd", "2a", 0.2404, 0, 0.7276], ["Be", "2a", 0.4896, 0, 0.4739], ["Be", "2a", 0.7484, 0, 0.2456], ["Te", "2a", 0.2011, 0, 0.0803], ["Te", "2a", 0.4409, 0, 0.7684], ["Te", "2a", 0.665, 0, 0.5077], ["Te", "2a", 0.9244, 0, 0.3226]], "relaxed_in": "r²SCAN+rVV10", "starting_structure": "a calculated one from the Alexandria database"}, "values": {"electron_frohlich_coupling": 0.341, "electron_polaron_binding_meV": 9.1, "electron_polaron_mass_m_e": 0.18, "hole_frohlich_coupling": 0.554, "hole_polaron_binding_meV": 15, "hole_polaron_mass_m_e": 0.37, "mean_longitudinal_polar_phonon_meV": 26}, "ground_state": {"method": "r²SCAN+rVV10", "program": "dft", "energy_above_hull_meV_per_atom": 38, "magnetic_order": "none"}, "notes_on_the_results": {"notes": ["ε∞ is 7.35 and ε₀ is 9.87, and 1/ε∞ − 1/ε₀, as a mean over directions, is 0.0348. The longitudinal polar modes that screen most lie between 10 and 57 meV. One mean stands for them only roughly.", "Electrons, at Γ: the conductivity mass is 0.17, and α uses ⟨√m⟩² = 0.17. Summed over the polar modes, α is 0.34, and with a mean phonon of 26 meV the length √(ħ/2mω) is 29.4 Å. The polaron is bound by 9.1 meV, and its mass is 0.18. Another valley at the zone-boundary point k = (0.5, 0.5, −0.5), 0.05 eV further from the gap, is left out.", "Holes, at Γ: the conductivity mass is 0.32, and α uses ⟨√m⟩² = 0.45. Summed over the polar modes, α is 0.55, and with a mean phonon of 27 meV the length √(ħ/2mω) is 17.8 Å. The polaron is bound by 14.8 meV, and its mass is 0.37. With the band's anisotropy, the coupling is taken to add to the polaron's mass as α = 0.85 would in a round band. By direction and band, the masses run from about 0.13 to 2.9 or more, so one mass stands for them only roughly.", "The remaining notes are on the crystal's structure and ground state.", "Another structure of this formula, one built by analogy in space group I-42d, lies 20 meV per atom below the crystal."]}, "run_times": {"this_property": ["r²SCAN+rVV10 finite-difference Γ-point phonons with their ground state (8 atoms, 80 k-points): 1.7 min on 16 vCPUs (AMD EPYC).", "r²SCAN DFPT permittivity and Born charges with their ground state (8 atoms, 80 k-points, 300-point k-mesh for the density and further k-points of its own for the field's response): 65 s on 16 vCPUs (AMD EPYC).", "r²SCAN+rVV10 single point with band energies (8 atoms, 48 k-points, bands at 105 k-points): 12 s on 16 vCPUs (AMD EPYC).", "r²SCAN+rVV10 single point with band energies, 3 runs (8 atoms, 48 k-points): from 9 s (bands at 6 k-points) to 12 s (bands at 22 k-points) on 4 vCPUs (AMD EPYC), summing to 31 s.", "Together these used 50 vCPU-minutes."]}}